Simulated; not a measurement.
{"series": "Ions by the loss of F from MOF3, in the gas", "what_changes": "the central atom, M", "about": "These values are gathered from the members' own records, and the series may have further members that aren't given here. A pair of members is compared in the methods that have both. The methods disagree on it if two put it in opposite orders, each by more than any stated margin, and it's otherwise too close to tell if one is within that margin. Signs are counted likewise. A percentage is null where the mean size is within the margin. Agreement between methods doesn't show that they're right.", "quantities": [{"quantity": "the threshold at 0 K of dissociative attachment, with the electron on what is lost, in eV", "methods_and_checks": ["A threshold is the least energy that an electron has to bring for the parts at rest, with no barrier or resonance calculated, and a negative one means that the step gives out energy. Single points in PySCF, in a triple-zeta basis with diffuse functions (quadruple zeta for CCSD(T)), on ωB97X-D3(BJ) structures, with a shared spin–orbit shift and, unless the value is vertical, zero-point energy. A member may never have been made. Each ion has the lowest form that any start reached. Other isomers weren't searched for, and may lie lower. Thresholds of attachment aren't checked against measurements."], "members": [{"member": "e⁻ + VOF3 → VOF2 + F⁻", "ωB97M-V": 1.42, "PBE0-D3(BJ)": 1.6, "r²SCAN-D4": 2.08, "B2GP-PLYP-D3(BJ)": 1.89, "CCSD(T)": 1.75}, {"member": "e⁻ + NbOF3 → NbOF2 + F⁻", "ωB97M-V": 2.84, "PBE0-D3(BJ)": 2.89, "r²SCAN-D4": 3.02, "B2GP-PLYP-D3(BJ)": 2.86, "CCSD(T)": 2.87}, {"member": "e⁻ + TaOF3 → TaOF2 + F⁻", "ωB97M-V": 3.2, "PBE0-D3(BJ)": 3.2, "r²SCAN-D4": 3.3, "B2GP-PLYP-D3(BJ)": 3.18, "CCSD(T)": 3.18}, {"member": "e⁻ + CrOF3 → CrOF2 + F⁻", "note": "In the reference determinant of B2GP-PLYP-D3(BJ), CrOF3 is a mixture of spins (⟨S²⟩ is 1.35, against 0.75 for a pure doublet), which makes B2GP-PLYP-D3(BJ) less sure. In the reference determinant of B2GP-PLYP-D3(BJ), CrOF2 is a mixture of spins (⟨S²⟩ is 2.41, against 2.00 for a pure triplet), which makes B2GP-PLYP-D3(BJ) less sure.", "ωB97M-V": 0.07, "PBE0-D3(BJ)": 0.2, "r²SCAN-D4": 0.81, "B2GP-PLYP-D3(BJ)": -0.43, "CCSD(T)": 0.32}, {"member": "e⁻ + MoOF3 → MoOF2 + F⁻", "ωB97M-V": 1.27, "PBE0-D3(BJ)": 1.34, "r²SCAN-D4": 1.56, "B2GP-PLYP-D3(BJ)": 1.32, "CCSD(T)": 1.26}, {"member": "e⁻ + ReOF3 → ReOF2 + F⁻", "ωB97M-V": 0.7, "PBE0-D3(BJ)": 0.89, "r²SCAN-D4": 1.06, "B2GP-PLYP-D3(BJ)": 0.68, "CCSD(T)": 0.64}, {"member": "e⁻ + RuOF3 → RuOF2 + F⁻", "ωB97M-V": -0.41, "PBE0-D3(BJ)": -0.15, "r²SCAN-D4": 0.19, "B2GP-PLYP-D3(BJ)": -0.42, "CCSD(T)": -0.46}, {"member": "e⁻ + OsOF3 → OsOF2 + F⁻", "ωB97M-V": 0.14, "PBE0-D3(BJ)": 0.36, "r²SCAN-D4": 0.75, "B2GP-PLYP-D3(BJ)": 0.15, "CCSD(T)": 0.16}, {"member": "e⁻ + IrOF3 → IrOF2 + F⁻", "ωB97M-V": -0.5, "PBE0-D3(BJ)": -0.39, "r²SCAN-D4": -0.08, "B2GP-PLYP-D3(BJ)": -0.37, "CCSD(T)": -0.38}, {"member": "e⁻ + SiF3O → SiOF2 + F⁻", "ωB97M-V": 0.86, "PBE0-D3(BJ)": 0.97, "r²SCAN-D4": 1.01, "B2GP-PLYP-D3(BJ)": 0.78, "CCSD(T)": 0.86}, {"member": "e⁻ + POF3 → POF2 + F⁻", "ωB97M-V": 2.72, "PBE0-D3(BJ)": 2.62, "r²SCAN-D4": 2.59, "B2GP-PLYP-D3(BJ)": 2.62, "CCSD(T)": 2.78}, {"member": "e⁻ + AsOF3 → AsOF2 + F⁻", "ωB97M-V": 0.91, "PBE0-D3(BJ)": 0.92, "r²SCAN-D4": 0.92, "B2GP-PLYP-D3(BJ)": 1.13, "CCSD(T)": 1.26}, {"member": "e⁻ + SbOF3 → SbOF2 + F⁻", "note": "ωB97M-V is 0.45 eV from CCSD(T) for this value, so the main value is unsure.", "ωB97M-V": 0.2, "PBE0-D3(BJ)": 0.24, "r²SCAN-D4": 0.36, "B2GP-PLYP-D3(BJ)": 0.39, "CCSD(T)": 0.66}, {"member": "e⁻ + SOF3 → SOF2 + F⁻", "ωB97M-V": -2.41, "PBE0-D3(BJ)": -2.13, "r²SCAN-D4": -1.96, "B2GP-PLYP-D3(BJ)": -2.48, "CCSD(T)": -2.5}, {"member": "e⁻ + SeOF3 → SeOF2 + F⁻", "ωB97M-V": -2.5, "PBE0-D3(BJ)": -2.28, "r²SCAN-D4": -2.13, "B2GP-PLYP-D3(BJ)": -2.62, "CCSD(T)": -2.59}, {"member": "e⁻ + TeOF3 → TeOF2 + F⁻", "ωB97M-V": -1.41, "PBE0-D3(BJ)": -1.31, "r²SCAN-D4": -1.21, "B2GP-PLYP-D3(BJ)": -1.64, "CCSD(T)": -1.56}], "agreement": {"margin": 0.05, "all methods": {"on_each_member's_sign": {"agree": 14, "disagree": 2}, "on_each_pair's_order": {"agree": 109, "disagree": 7, "too_close_to_tell": 4}}, "PBE0-D3(BJ) against ωB97M-V": {"on_each_member's_sign": {"agree": 16, "disagree": 0}, "on_each_pair's_order": {"agree": 116, "disagree": 1, "too_close_to_tell": 3}, "mean_difference": 0.117, "mean_absolute_difference_as_percent_of_the_mean_size": 9.6, "mean_absolute_difference_in_changes_between_members_as_percent_of_their_mean_size": 6.2}, "r²SCAN-D4 against ωB97M-V": {"on_each_member's_sign": {"agree": 15, "disagree": 1}, "on_each_pair's_order": {"agree": 114, "disagree": 4, "too_close_to_tell": 2}, "mean_difference": 0.323, "mean_absolute_difference_as_percent_of_the_mean_size": 25.2, "mean_absolute_difference_in_changes_between_members_as_percent_of_their_mean_size": 14.9}, "B2GP-PLYP-D3(BJ) against ωB97M-V": {"on_each_member's_sign": {"agree": 15, "disagree": 1}, "on_each_pair's_order": {"agree": 116, "disagree": 1, "too_close_to_tell": 3}, "mean_difference": -0.00375, "mean_absolute_difference_as_percent_of_the_mean_size": 10.4, "mean_absolute_difference_in_changes_between_members_as_percent_of_their_mean_size": 11.6}, "CCSD(T) against ωB97M-V": {"on_each_member's_sign": {"agree": 16, "disagree": 0}, "on_each_pair's_order": {"agree": 115, "disagree": 2, "too_close_to_tell": 3}, "mean_difference": 0.0719, "mean_absolute_difference_as_percent_of_the_mean_size": 9.7, "mean_absolute_difference_in_changes_between_members_as_percent_of_their_mean_size": 10.2}}}, {"quantity": "the threshold at 0 K of dissociative ionisation, in eV", "methods_and_checks": ["A threshold is the least energy that an electron has to bring for the parts at rest, with no barrier or resonance calculated, and a negative one means that the step gives out energy. Single points in PySCF, in a triple-zeta basis with diffuse functions (quadruple zeta for CCSD(T)), on ωB97X-D3(BJ) structures, with a shared spin–orbit shift and, unless the value is vertical, zero-point energy. A member may never have been made. Each ion has the lowest form that any start reached. Other isomers weren't searched for, and may lie lower. The check that follows covers only the members that are marked as within it. On 16 measured thresholds of dissociative ionisation (of halomethanes, three hydrides and three carbonyls), ωB97M-V is off by a mean of 0.25 eV (2.1%), which passes the limit of 3% that was set beforehand, as do its trends."], "members": [{"member": "e⁻ + VOF3 → VOF2⁺ + F + 2 e⁻", "ωB97M-V": 15.25, "PBE0-D3(BJ)": 15.21, "r²SCAN-D4": 15.38, "B2GP-PLYP-D3(BJ)": 15.08, "CCSD(T)": 15.31}, {"member": "e⁻ + NbOF3 → NbOF2⁺ + F + 2 e⁻", "ωB97M-V": 15.01, "PBE0-D3(BJ)": 14.93, "r²SCAN-D4": 15.03, "B2GP-PLYP-D3(BJ)": 14.96, "CCSD(T)": 15.03}, {"member": "e⁻ + TaOF3 → TaOF2⁺ + F + 2 e⁻", "ωB97M-V": 15.54, "PBE0-D3(BJ)": 15.41, "r²SCAN-D4": 15.55, "B2GP-PLYP-D3(BJ)": 15.47, "CCSD(T)": 15.5}, {"member": "e⁻ + CrOF3 → CrOF2⁺ + F + 2 e⁻", "note": "The double hybrid lies 1.48 eV outside the other functionals' range for this value. Either side may be wrong, as where one determinant describes a species badly. In the reference determinant of B2GP-PLYP-D3(BJ), CrOF3 is a mixture of spins (⟨S²⟩ is 1.35, against 0.75 for a pure doublet), which makes B2GP-PLYP-D3(BJ) less sure. Its own record has more doubts.", "ωB97M-V": 14.76, "PBE0-D3(BJ)": 14.71, "r²SCAN-D4": 14.84, "B2GP-PLYP-D3(BJ)": 13.23, "CCSD(T)": 14.86}, {"member": "e⁻ + MoOF3 → MoOF2⁺ + F + 2 e⁻", "ωB97M-V": 14.22, "PBE0-D3(BJ)": 14.13, "r²SCAN-D4": 14.18, "B2GP-PLYP-D3(BJ)": 14.09, "CCSD(T)": 14.15}, {"member": "e⁻ + ReOF3 → ReOF2⁺ + F + 2 e⁻", "note": "The methods disagree on the spin of ReOF2⁺: the singlet is lower in B2GP-PLYP-D3(BJ), by up to 0.04 eV. The relaxed ReOF2⁺ is taken as the triplet in every method.", "ωB97M-V": 13.74, "PBE0-D3(BJ)": 13.63, "r²SCAN-D4": 13.78, "B2GP-PLYP-D3(BJ)": 13.75, "CCSD(T)": 13.62}, {"member": "e⁻ + RuOF3 → RuOF2⁺ + F + 2 e⁻", "note": "The methods disagree on the spin of RuOF2⁺: the doublet is lower in ωB97M-V, by up to 0.04 eV. The relaxed RuOF2⁺ is taken as the quartet in every method.", "ωB97M-V": 13.8, "PBE0-D3(BJ)": 13.57, "r²SCAN-D4": 13.66, "B2GP-PLYP-D3(BJ)": 13.78, "CCSD(T)": 13.67}, {"member": "e⁻ + OsOF3 → OsOF2⁺ + F + 2 e⁻", "ωB97M-V": 13.41, "PBE0-D3(BJ)": 13.38, "r²SCAN-D4": 13.58, "B2GP-PLYP-D3(BJ)": 13.41, "CCSD(T)": 13.41}, {"member": "e⁻ + IrOF3 → IrOF2⁺ + F + 2 e⁻", "ωB97M-V": 13.37, "PBE0-D3(BJ)": 13.32, "r²SCAN-D4": 13.52, "B2GP-PLYP-D3(BJ)": 13.27, "CCSD(T)": 13.34}, {"member": "e⁻ + SiF3O → SiOF2⁺ + F + 2 e⁻", "ωB97M-V": 15.74, "PBE0-D3(BJ)": 15.68, "r²SCAN-D4": 15.78, "B2GP-PLYP-D3(BJ)": 15.76, "CCSD(T)": 15.86}, {"member": "e⁻ + POF3 → POF2⁺ + F + 2 e⁻", "ωB97M-V": 16.04, "PBE0-D3(BJ)": 16.01, "r²SCAN-D4": 16.03, "B2GP-PLYP-D3(BJ)": 16.0, "CCSD(T)": 16.11}, {"member": "e⁻ + AsOF3 → AsOF2⁺ + F + 2 e⁻", "ωB97M-V": 15.28, "PBE0-D3(BJ)": 15.2, "r²SCAN-D4": 15.24, "B2GP-PLYP-D3(BJ)": 15.2, "CCSD(T)": 15.31}, {"member": "e⁻ + SbOF3 → SbOF2⁺ + F + 2 e⁻", "note": "The methods disagree on the spin of SbOF2⁺: the singlet is lower in r²SCAN-D4 and B2GP-PLYP-D3(BJ), by up to 0.13 eV. The relaxed SbOF2⁺ is taken as the triplet in every method. ωB97M-V is 0.47 eV from CCSD(T) for this value, so the main value is unsure.", "ωB97M-V": 14.67, "PBE0-D3(BJ)": 14.58, "r²SCAN-D4": 14.86, "B2GP-PLYP-D3(BJ)": 14.82, "CCSD(T)": 15.14}, {"member": "e⁻ + SOF3 → SOF2⁺ + F + 2 e⁻", "ωB97M-V": 13.1, "PBE0-D3(BJ)": 13.1, "r²SCAN-D4": 13.21, "B2GP-PLYP-D3(BJ)": 13.08, "CCSD(T)": 13.04}, {"member": "e⁻ + SeOF3 → SeOF2⁺ + F + 2 e⁻", "ωB97M-V": 12.63, "PBE0-D3(BJ)": 12.68, "r²SCAN-D4": 12.92, "B2GP-PLYP-D3(BJ)": 12.71, "CCSD(T)": 12.71}, {"member": "e⁻ + TeOF3 → TeOF2⁺ + F + 2 e⁻", "ωB97M-V": 12.92, "PBE0-D3(BJ)": 12.86, "r²SCAN-D4": 13.04, "B2GP-PLYP-D3(BJ)": 12.87, "CCSD(T)": 12.94}], "agreement": {"margin": 0.05, "all methods": {"on_each_member's_sign": {"agree": 16, "disagree": 0}, "on_each_pair's_order": {"agree": 110, "disagree": 8, "too_close_to_tell": 2}}, "PBE0-D3(BJ) against ωB97M-V": {"on_each_member's_sign": {"agree": 16, "disagree": 0}, "on_each_pair's_order": {"agree": 117, "disagree": 1, "too_close_to_tell": 2}, "mean_difference": -0.0675, "mean_absolute_difference_as_percent_of_the_mean_size": 0.5, "mean_absolute_difference_in_changes_between_members_as_percent_of_their_mean_size": 5.1}, "r²SCAN-D4 against ωB97M-V": {"on_each_member's_sign": {"agree": 16, "disagree": 0}, "on_each_pair's_order": {"agree": 116, "disagree": 1, "too_close_to_tell": 3}, "mean_difference": 0.07, "mean_absolute_difference_as_percent_of_the_mean_size": 0.7, "mean_absolute_difference_in_changes_between_members_as_percent_of_their_mean_size": 9.6}, "B2GP-PLYP-D3(BJ) against ωB97M-V": {"on_each_member's_sign": {"agree": 16, "disagree": 0}, "on_each_pair's_order": {"agree": 111, "disagree": 5, "too_close_to_tell": 4}, "mean_difference": -0.125, "mean_absolute_difference_as_percent_of_the_mean_size": 1.1, "mean_absolute_difference_in_changes_between_members_as_percent_of_their_mean_size": 20.7}, "CCSD(T) against ωB97M-V": {"on_each_member's_sign": {"agree": 16, "disagree": 0}, "on_each_pair's_order": {"agree": 115, "disagree": 2, "too_close_to_tell": 3}, "mean_difference": 0.0325, "mean_absolute_difference_as_percent_of_the_mean_size": 0.6, "mean_absolute_difference_in_changes_between_members_as_percent_of_their_mean_size": 10.7}}}, {"quantity": "the threshold at 0 K of dissociative attachment, with the electron on what remains, in eV", "methods_and_checks": ["A threshold is the least energy that an electron has to bring for the parts at rest, with no barrier or resonance calculated, and a negative one means that the step gives out energy. Single points in PySCF, in a triple-zeta basis with diffuse functions (quadruple zeta for CCSD(T)), on ωB97X-D3(BJ) structures, with a shared spin–orbit shift and, unless the value is vertical, zero-point energy. A member may never have been made. Each ion has the lowest form that any start reached. Other isomers weren't searched for, and may lie lower. Thresholds of attachment aren't checked against measurements."], "members": [{"member": "e⁻ + VOF3 → VOF2⁻ + F", "note": "ωB97M-V is 0.56 eV from CCSD(T) for this value, so the main value is unsure. CCSD(T) is unsure, since its triples move it by 1.14 eV for this value.", "ωB97M-V": 2.48, "PBE0-D3(BJ)": 2.6, "r²SCAN-D4": 3.43, "B2GP-PLYP-D3(BJ)": 3.29, "CCSD(T)": 3.04}, {"member": "e⁻ + NbOF3 → NbOF2⁻ + F", "ωB97M-V": 4.58, "PBE0-D3(BJ)": 4.68, "r²SCAN-D4": 4.95, "B2GP-PLYP-D3(BJ)": 4.68, "CCSD(T)": 4.57}, {"member": "e⁻ + TaOF3 → TaOF2⁻ + F", "ωB97M-V": 4.69, "PBE0-D3(BJ)": 4.72, "r²SCAN-D4": 4.98, "B2GP-PLYP-D3(BJ)": 4.74, "CCSD(T)": 4.63}, {"member": "e⁻ + CrOF3 → CrOF2⁻ + F", "note": "ωB97M-V is 0.50 eV from CCSD(T) for this value, so the main value is unsure. CCSD(T) is unsure, since its triples move it by 1.24 eV for this value. Its own record has more doubts.", "ωB97M-V": 0.95, "PBE0-D3(BJ)": 1.07, "r²SCAN-D4": 2.06, "B2GP-PLYP-D3(BJ)": 0.33, "CCSD(T)": 1.45}, {"member": "e⁻ + MoOF3 → MoOF2⁻ + F", "ωB97M-V": 2.88, "PBE0-D3(BJ)": 3.02, "r²SCAN-D4": 3.33, "B2GP-PLYP-D3(BJ)": 3.01, "CCSD(T)": 2.87}, {"member": "e⁻ + ReOF3 → ReOF2⁻ + F", "note": "The methods disagree on the spin of ReOF2⁻: the singlet is lower in B2GP-PLYP-D3(BJ), by up to 0.06 eV. The relaxed ReOF2⁻ is taken as the triplet in every method.", "ωB97M-V": 2.36, "PBE0-D3(BJ)": 2.49, "r²SCAN-D4": 2.8, "B2GP-PLYP-D3(BJ)": 2.49, "CCSD(T)": 2.32}, {"member": "e⁻ + RuOF3 → RuOF2⁻ + F", "note": "In the reference determinant of B2GP-PLYP-D3(BJ), RuOF2⁻ is a mixture of spins (⟨S²⟩ is 0.98, against 0.75 for a pure doublet), which makes B2GP-PLYP-D3(BJ) less sure.", "ωB97M-V": 0.29, "PBE0-D3(BJ)": 0.5, "r²SCAN-D4": 1.03, "B2GP-PLYP-D3(BJ)": 0.57, "CCSD(T)": 0.36}, {"member": "e⁻ + OsOF3 → OsOF2⁻ + F", "ωB97M-V": 1.16, "PBE0-D3(BJ)": 1.31, "r²SCAN-D4": 1.78, "B2GP-PLYP-D3(BJ)": 1.29, "CCSD(T)": 1.19}, {"member": "e⁻ + IrOF3 → IrOF2⁻ + F", "ωB97M-V": -0.14, "PBE0-D3(BJ)": -0.03, "r²SCAN-D4": 0.4, "B2GP-PLYP-D3(BJ)": 0.17, "CCSD(T)": 0.02}, {"member": "e⁻ + SiF3O → SiOF2⁻ + F", "ωB97M-V": 2.71, "PBE0-D3(BJ)": 2.54, "r²SCAN-D4": 2.62, "B2GP-PLYP-D3(BJ)": 2.61, "CCSD(T)": 2.69}, {"member": "e⁻ + POF3 → POF2⁻ + F", "ωB97M-V": 2.69, "PBE0-D3(BJ)": 2.73, "r²SCAN-D4": 2.87, "B2GP-PLYP-D3(BJ)": 2.76, "CCSD(T)": 2.84}, {"member": "e⁻ + AsOF3 → AsOF2⁻ + F", "ωB97M-V": 0.16, "PBE0-D3(BJ)": 0.22, "r²SCAN-D4": 0.34, "B2GP-PLYP-D3(BJ)": 0.24, "CCSD(T)": 0.47}, {"member": "e⁻ + SbOF3 → SbOF2⁻ + F", "ωB97M-V": -0.27, "PBE0-D3(BJ)": -0.26, "r²SCAN-D4": -0.1, "B2GP-PLYP-D3(BJ)": -0.21, "CCSD(T)": 0.04}, {"member": "e⁻ + SOF3 → SOF2⁻ + F", "ωB97M-V": -0.19, "PBE0-D3(BJ)": -0.11, "r²SCAN-D4": 0.05, "B2GP-PLYP-D3(BJ)": -0.32, "CCSD(T)": -0.21}, {"member": "e⁻ + SeOF3 → SeOF2⁻ + F", "ωB97M-V": -1.16, "PBE0-D3(BJ)": -1.09, "r²SCAN-D4": -0.88, "B2GP-PLYP-D3(BJ)": -1.25, "CCSD(T)": -1.09}, {"member": "e⁻ + TeOF3 → TeOF2⁻ + F", "ωB97M-V": -0.18, "PBE0-D3(BJ)": -0.22, "r²SCAN-D4": -0.03, "B2GP-PLYP-D3(BJ)": -0.35, "CCSD(T)": -0.14}], "agreement": {"margin": 0.05, "all methods": {"on_each_member's_sign": {"agree": 12, "disagree": 1, "too_close_to_tell": 3}, "on_each_pair's_order": {"agree": 103, "disagree": 11, "too_close_to_tell": 6}}, "PBE0-D3(BJ) against ωB97M-V": {"on_each_member's_sign": {"agree": 15, "disagree": 0, "too_close_to_tell": 1}, "on_each_pair's_order": {"agree": 112, "disagree": 1, "too_close_to_tell": 7}, "mean_difference": 0.0725, "mean_absolute_difference_as_percent_of_the_mean_size": 5.9, "mean_absolute_difference_in_changes_between_members_as_percent_of_their_mean_size": 4.6}, "r²SCAN-D4 against ωB97M-V": {"on_each_member's_sign": {"agree": 13, "disagree": 1, "too_close_to_tell": 2}, "on_each_pair's_order": {"agree": 109, "disagree": 6, "too_close_to_tell": 5}, "mean_difference": 0.414, "mean_absolute_difference_as_percent_of_the_mean_size": 25.3, "mean_absolute_difference_in_changes_between_members_as_percent_of_their_mean_size": 17.2}, "B2GP-PLYP-D3(BJ) against ωB97M-V": {"on_each_member's_sign": {"agree": 15, "disagree": 1}, "on_each_pair's_order": {"agree": 110, "disagree": 6, "too_close_to_tell": 4}, "mean_difference": 0.065, "mean_absolute_difference_as_percent_of_the_mean_size": 12.1, "mean_absolute_difference_in_changes_between_members_as_percent_of_their_mean_size": 14.6}, "CCSD(T) against ωB97M-V": {"on_each_member's_sign": {"agree": 14, "disagree": 0, "too_close_to_tell": 2}, "on_each_pair's_order": {"agree": 107, "disagree": 7, "too_close_to_tell": 6}, "mean_difference": 0.127, "mean_absolute_difference_as_percent_of_the_mean_size": 8.8, "mean_absolute_difference_in_changes_between_members_as_percent_of_their_mean_size": 10.1}}}]}